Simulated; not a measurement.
{"formula": "Li3Sr2NbN4", "space_group": "Pnnm", "property": "infrared spectrum", "method": {"name": "r²SCAN, from the harmonic vibrations at Γ and the Born charges", "program": "dft", "known_error": "In our tests of r²SCAN on 200 measured infrared and Raman lines of 41 crystals, half of the frequencies were within 1.6% and nine in ten within 7%, soft ones worst, but no intensity was compared with a measurement."}, "notes": ["By symmetry, the optical modes are 17Ag + 17B1g + 13B2g + 13B3g, seen in Raman spectra alone; 11B1u + 17B2u + 17B3u, seen in infrared spectra alone; and 12Au, seen in neither.", "Only a few kinds of bond are examined in naming a mode's motion, so it may also stretch others.", "The lines are at their harmonic, transverse frequencies. Stability away from Γ wasn't calculated. Intensities are areas, averaged over directions and for a mole of the formula as it's written. A relative one has the largest as 100, and is null where symmetry forbids the line. Brackets give the direction of the field that is absorbed. Only the main shares of the kinetic energy are given.", "The remaining notes are on the crystal's structure and ground state.", "The gap in r²SCAN is typically 20 to 30% too narrow, by our tests."], "caution": "Some of these results are doubtful; see the notes after them.", "structure": {"cell": {"a": 8.688, "b": 8.96, "c": 6.982}, "sites": [["Li", "4g", 0.2036, 0.4208, 0], ["Li", "8h", 0.0198, 0.3658, 0.2397], ["Sr", "4e", 0, 0, 0.2602], ["Sr", "4g", 0.2403, 0.7518, 0], ["Nb", "4g", 0.2864, 0.1368, 0], ["N", "4g", 0.0743, 0.2211, 0], ["N", "4g", 0.4538, 0.2822, 0], ["N", "8h", 0.1975, 0.5189, 0.2649]], "relaxed_in": "r²SCAN", "starting_structure": "a calculated one from the Materials Project"}, "values": {"infrared_active_lines": 45, "strongest_line_cm-1": 604, "its_intensity_km_per_mol": 1688, "total_intensity_km_per_mol": 8667, "highest_polar_longitudinal_frequency_cm-1": 801, "lines": [{"frequency_cm-1": 56, "symmetry": "B2g", "relative_intensity": null, "raman_active": true, "kinetic_energy": "Sr 93%"}, {"frequency_cm-1": 64, "symmetry": "B3u (∥ a)", "relative_intensity": 0, "raman_active": false, "kinetic_energy": "Sr 83%"}, {"frequency_cm-1": 67, "symmetry": "Au", "relative_intensity": null, "raman_active": false, "kinetic_energy": "Sr 67%"}, {"frequency_cm-1": 68, "symmetry": "B3g", "relative_intensity": null, "raman_active": true, "kinetic_energy": "Sr 97%"}, {"frequency_cm-1": 70, "symmetry": "Ag", "relative_intensity": null, "raman_active": true, "kinetic_energy": "Sr 91%"}, {"frequency_cm-1": 86, "symmetry": "B1u (∥ c)", "relative_intensity": 10, "raman_active": false, "kinetic_energy": "Sr 78%"}, {"frequency_cm-1": 97, "symmetry": "B2u (∥ b)", "relative_intensity": 0, "raman_active": false, "kinetic_energy": "Sr 94%"}, {"frequency_cm-1": 101, "symmetry": "Ag", "relative_intensity": null, "raman_active": true, "kinetic_energy": "Sr 79%"}, {"frequency_cm-1": 103, "symmetry": "Au", "relative_intensity": null, "raman_active": false, "kinetic_energy": "Sr 85%"}, {"frequency_cm-1": 104, "symmetry": "B3g", "relative_intensity": null, "raman_active": true, "kinetic_energy": "Sr 44%, N 26%, Nb 20%"}, {"frequency_cm-1": 105, "symmetry": "B2u (∥ b)", "relative_intensity": 0, "raman_active": false, "kinetic_energy": "Sr 45%, Nb 31%"}, {"frequency_cm-1": 107, "symmetry": "B2g", "relative_intensity": null, "raman_active": true, "kinetic_energy": "Sr 71%"}, {"frequency_cm-1": 114, "symmetry": "B1g", "relative_intensity": null, "raman_active": true, "kinetic_energy": "Sr 89%"}, {"frequency_cm-1": 119, "symmetry": "B1u (∥ c)", "relative_intensity": 2, "raman_active": false, "kinetic_energy": "Sr 47%, N 36%"}, {"frequency_cm-1": 124, "symmetry": "B3u (∥ a)", "relative_intensity": 1, "raman_active": false, "kinetic_energy": "Sr 83%"}, {"frequency_cm-1": 127, "symmetry": "B1g", "relative_intensity": null, "raman_active": true, "kinetic_energy": "Sr 89%"}, {"frequency_cm-1": 128, "symmetry": "Ag", "relative_intensity": null, "raman_active": true, "kinetic_energy": "Nb 53%, N 24%, Sr 19%", "motion": "shifts NbN₄ groups"}, {"frequency_cm-1": 128, "symmetry": "B2u (∥ b)", "relative_intensity": 11, "raman_active": false, "kinetic_energy": "Sr 62%, N 17%"}, {"frequency_cm-1": 129, "symmetry": "B3u (∥ a)", "relative_intensity": 6, "raman_active": false, "kinetic_energy": "Sr 77%"}, {"frequency_cm-1": 132, "symmetry": "B3g", "relative_intensity": null, "raman_active": true, "kinetic_energy": "Sr 58%, N 33%"}, {"frequency_cm-1": 135, "symmetry": "B2g", "relative_intensity": null, "raman_active": true, "kinetic_energy": "Sr 50%, Nb 33%, N 17%"}, {"frequency_cm-1": 136, "symmetry": "Au", "relative_intensity": null, "raman_active": false, "kinetic_energy": "Sr 43%, Nb 26%, N 24%"}, {"frequency_cm-1": 150, "symmetry": "B1g", "relative_intensity": null, "raman_active": true, "kinetic_energy": "Sr 52%, Nb 27%"}, {"frequency_cm-1": 152, "symmetry": "Ag", "relative_intensity": null, "raman_active": true, "kinetic_energy": "Nb 53%, Sr 26%", "motion": "shifts NbN₄ groups"}, {"frequency_cm-1": 155, "symmetry": "B3g", "relative_intensity": null, "raman_active": true, "kinetic_energy": "Sr 81%, N 18%"}, {"frequency_cm-1": 157, "symmetry": "B2u (∥ b)", "relative_intensity": 5, "raman_active": false, "kinetic_energy": "Sr 66%, Nb 23%"}, {"frequency_cm-1": 161, "symmetry": "B2g", "relative_intensity": null, "raman_active": true, "kinetic_energy": "Sr 66%, N 24%"}, {"frequency_cm-1": 169, "symmetry": "B1g", "relative_intensity": null, "raman_active": true, "kinetic_energy": "Nb 70%, N 19%", "motion": "shifts NbN₄ groups"}, {"frequency_cm-1": 170, "symmetry": "B3u (∥ a)", "relative_intensity": 0, "raman_active": false, "kinetic_energy": "Nb 59%, Sr 21%, N 15%", "motion": "shifts NbN₄ groups"}, {"frequency_cm-1": 186, "symmetry": "B1u (∥ c)", "relative_intensity": 6, "raman_active": false, "kinetic_energy": "N 71%, Sr 21%", "motion": "turns NbN₄ groups"}, {"frequency_cm-1": 198, "symmetry": "B3g", "relative_intensity": null, "raman_active": true, "kinetic_energy": "N 49%, Nb 40%"}, {"frequency_cm-1": 199, "symmetry": "Ag", "relative_intensity": null, "raman_active": true, "kinetic_energy": "Sr 44%, N 26%, Nb 16%"}, {"frequency_cm-1": 200, "symmetry": "B2u (∥ b)", "relative_intensity": 0, "raman_active": false, "kinetic_energy": "Sr 53%, Nb 23%, N 20%"}, {"frequency_cm-1": 204, "symmetry": "B1g", "relative_intensity": null, "raman_active": true, "kinetic_energy": "Sr 51%, Nb 34%"}, {"frequency_cm-1": 210, "symmetry": "B3u (∥ a)", "relative_intensity": 19, "raman_active": false, "kinetic_energy": "Li 33%, Sr 26%, N 25%"}, {"frequency_cm-1": 212, "symmetry": "B2g", "relative_intensity": null, "raman_active": true, "kinetic_energy": "N 61%, Nb 17%"}, {"frequency_cm-1": 221, "symmetry": "B3u (∥ a)", "relative_intensity": 0, "raman_active": false, "kinetic_energy": "Sr 40%, N 34%, Li 17%"}, {"frequency_cm-1": 224, "symmetry": "Ag", "relative_intensity": null, "raman_active": true, "kinetic_energy": "Li 37%, Sr 32%, N 30%"}, {"frequency_cm-1": 245, "symmetry": "B3g", "relative_intensity": null, "raman_active": true, "kinetic_energy": "N 76%", "motion": "turns NbN₄ groups"}, {"frequency_cm-1": 249, "symmetry": "B2u (∥ b)", "relative_intensity": 2, "raman_active": false, "kinetic_energy": "N 65%, Li 23%", "motion": "turns NbN₄ groups"}, {"frequency_cm-1": 255, "symmetry": "Au", "relative_intensity": null, "raman_active": false, "kinetic_energy": "N 66%, Nb 29%", "motion": "turns NbN₄ groups"}, {"frequency_cm-1": 263, "symmetry": "B3u (∥ a)", "relative_intensity": 1, "raman_active": false, "kinetic_energy": "Li 41%, N 38%"}, {"frequency_cm-1": 263, "symmetry": "B1g", "relative_intensity": null, "raman_active": true, "kinetic_energy": "N 73%", "motion": "turns NbN₄ groups"}, {"frequency_cm-1": 270, "symmetry": "B2g", "relative_intensity": null, "raman_active": true, "kinetic_energy": "N 60%, Li 36%"}, {"frequency_cm-1": 278, "symmetry": "B2u (∥ b)", "relative_intensity": 9, "raman_active": false, "kinetic_energy": "Li 39%, N 37%"}, {"frequency_cm-1": 280, "symmetry": "Ag", "relative_intensity": null, "raman_active": true, "kinetic_energy": "N 77%, Li 21%", "motion": "turns NbN₄ groups"}, {"frequency_cm-1": 280, "symmetry": "B1g", "relative_intensity": null, "raman_active": true, "kinetic_energy": "Li 75%, N 17%"}, {"frequency_cm-1": 283, "symmetry": "Au", "relative_intensity": null, "raman_active": false, "kinetic_energy": "N 91%", "motion": "turns NbN₄ groups"}, {"frequency_cm-1": 284, "symmetry": "B3g", "relative_intensity": null, "raman_active": true, "kinetic_energy": "Li 67%, N 28%"}, {"frequency_cm-1": 303, "symmetry": "B2g", "relative_intensity": null, "raman_active": true, "kinetic_energy": "N 60%, Li 30%"}, {"frequency_cm-1": 312, "symmetry": "B2u (∥ b)", "relative_intensity": 4, "raman_active": false, "kinetic_energy": "Li 51%, N 36%"}, {"frequency_cm-1": 313, "symmetry": "B1u (∥ c)", "relative_intensity": 0, "raman_active": false, "kinetic_energy": "N 92%", "motion": "turns NbN₄ groups"}, {"frequency_cm-1": 327, "symmetry": "Ag", "relative_intensity": null, "raman_active": true, "kinetic_energy": "N 86%", "motion": "bends NbN₄ groups"}, {"frequency_cm-1": 328, "symmetry": "Au", "relative_intensity": null, "raman_active": false, "kinetic_energy": "N 56%, Li 43%"}, {"frequency_cm-1": 332, "symmetry": "B3u (∥ a)", "relative_intensity": 3, "raman_active": false, "kinetic_energy": "N 77%, Li 21%"}, {"frequency_cm-1": 333, "symmetry": "B2g", "relative_intensity": null, "raman_active": true, "kinetic_energy": "Li 67%, N 28%"}, {"frequency_cm-1": 338, "symmetry": "B3g", "relative_intensity": null, "raman_active": true, "kinetic_energy": "Li 91%"}, {"frequency_cm-1": 342, "symmetry": "B1g", "relative_intensity": null, "raman_active": true, "kinetic_energy": "N 90%", "motion": "bends NbN₄ groups"}, {"frequency_cm-1": 349, "symmetry": "B2u (∥ b)", "relative_intensity": 1, "raman_active": false, "kinetic_energy": "Li 62%, N 37%"}, {"frequency_cm-1": 358, "symmetry": "B2u (∥ b)", "relative_intensity": 6, "raman_active": false, "kinetic_energy": "N 53%, Li 38%"}, {"frequency_cm-1": 358, "symmetry": "B3u (∥ a)", "relative_intensity": 8, "raman_active": false, "kinetic_energy": "N 47%, Li 34%, Nb 17%", "motion": "bends NbN₄ groups"}, {"frequency_cm-1": 361, "symmetry": "B2g", "relative_intensity": null, "raman_active": true, "kinetic_energy": "N 47%, Li 46%"}, {"frequency_cm-1": 362, "symmetry": "B3u (∥ a)", "relative_intensity": 17, "raman_active": false, "kinetic_energy": "N 59%, Li 39%"}, {"frequency_cm-1": 362, "symmetry": "B1g", "relative_intensity": null, "raman_active": true, "kinetic_energy": "N 70%, Li 27%", "motion": "bends NbN₄ groups"}, {"frequency_cm-1": 365, "symmetry": "B1u (∥ c)", "relative_intensity": 35, "raman_active": false, "kinetic_energy": "N 70%, Li 23%", "motion": "bends NbN₄ groups"}, {"frequency_cm-1": 366, "symmetry": "B3g", "relative_intensity": null, "raman_active": true, "kinetic_energy": "N 81%, Li 19%", "motion": "bends NbN₄ groups"}, {"frequency_cm-1": 370, "symmetry": "B1u (∥ c)", "relative_intensity": 2, "raman_active": false, "kinetic_energy": "Li 63%, Nb 20%, N 17%"}, {"frequency_cm-1": 390, "symmetry": "B2u (∥ b)", "relative_intensity": 5, "raman_active": false, "kinetic_energy": "N 83%", "motion": "bends NbN₄ groups"}, {"frequency_cm-1": 392, "symmetry": "Au", "relative_intensity": null, "raman_active": false, "kinetic_energy": "Li 72%, N 28%"}, {"frequency_cm-1": 398, "symmetry": "Ag", "relative_intensity": null, "raman_active": true, "kinetic_energy": "N 68%, Li 21%", "motion": "bends NbN₄ groups"}, {"frequency_cm-1": 404, "symmetry": "B3g", "relative_intensity": null, "raman_active": true, "kinetic_energy": "Li 55%, N 40%"}, {"frequency_cm-1": 408, "symmetry": "B2g", "relative_intensity": null, "raman_active": true, "kinetic_energy": "N 80%, Li 20%", "motion": "bends NbN₄ groups"}, {"frequency_cm-1": 412, "symmetry": "B1u (∥ c)", "relative_intensity": 0, "raman_active": false, "kinetic_energy": "Li 88%"}, {"frequency_cm-1": 412, "symmetry": "B3u (∥ a)", "relative_intensity": 0, "raman_active": false, "kinetic_energy": "N 60%, Li 37%", "motion": "bends NbN₄ groups"}, {"frequency_cm-1": 422, "symmetry": "B1g", "relative_intensity": null, "raman_active": true, "kinetic_energy": "Li 60%, N 39%"}, {"frequency_cm-1": 426, "symmetry": "Ag", "relative_intensity": null, "raman_active": true, "kinetic_energy": "Li 75%, N 19%"}, {"frequency_cm-1": 426, "symmetry": "B3u (∥ a)", "relative_intensity": 2, "raman_active": false, "kinetic_energy": "Li 60%, N 36%"}, {"frequency_cm-1": 427, "symmetry": "B2g", "relative_intensity": null, "raman_active": true, "kinetic_energy": "Li 79%, N 21%"}, {"frequency_cm-1": 430, "symmetry": "Au", "relative_intensity": null, "raman_active": false, "kinetic_energy": "N 64%, Li 34%", "motion": "bends NbN₄ groups"}, {"frequency_cm-1": 436, "symmetry": "Ag", "relative_intensity": null, "raman_active": true, "kinetic_energy": "Li 87%"}, {"frequency_cm-1": 449, "symmetry": "Au", "relative_intensity": null, "raman_active": false, "kinetic_energy": "Li 68%, N 29%"}, {"frequency_cm-1": 451, "symmetry": "B1g", "relative_intensity": null, "raman_active": true, "kinetic_energy": "N 56%, Li 43%"}, {"frequency_cm-1": 453, "symmetry": "B1u (∥ c)", "relative_intensity": 12, "raman_active": false, "kinetic_energy": "Li 92%"}, {"frequency_cm-1": 458, "symmetry": "B3g", "relative_intensity": null, "raman_active": true, "kinetic_energy": "N 54%, Li 40%", "motion": "bends NbN₄ groups"}, {"frequency_cm-1": 458, "symmetry": "Au", "relative_intensity": null, "raman_active": false, "kinetic_energy": "Li 61%, N 36%"}, {"frequency_cm-1": 460, "symmetry": "B2u (∥ b)", "relative_intensity": 7, "raman_active": false, "kinetic_energy": "Li 51%, N 40%"}, {"frequency_cm-1": 471, "symmetry": "B1u (∥ c)", "relative_intensity": 7, "raman_active": false, "kinetic_energy": "N 78%, Li 22%", "motion": "bends NbN₄ groups"}, {"frequency_cm-1": 471, "symmetry": "B1g", "relative_intensity": null, "raman_active": true, "kinetic_energy": "Li 76%, N 22%"}, {"frequency_cm-1": 480, "symmetry": "Ag", "relative_intensity": null, "raman_active": true, "kinetic_energy": "N 66%, Li 25%", "motion": "bends NbN₄ groups"}, {"frequency_cm-1": 488, "symmetry": "Ag", "relative_intensity": null, "raman_active": true, "kinetic_energy": "Li 90%"}, {"frequency_cm-1": 493, "symmetry": "B2u (∥ b)", "relative_intensity": 34, "raman_active": false, "kinetic_energy": "Li 82%, N 17%"}, {"frequency_cm-1": 502, "symmetry": "B1g", "relative_intensity": null, "raman_active": true, "kinetic_energy": "Li 76%, N 18%"}, {"frequency_cm-1": 514, "symmetry": "Au", "relative_intensity": null, "raman_active": false, "kinetic_energy": "Li 98%"}, {"frequency_cm-1": 516, "symmetry": "B3u (∥ a)", "relative_intensity": 0, "raman_active": false, "kinetic_energy": "Li 79%, N 18%"}, {"frequency_cm-1": 524, "symmetry": "B3u (∥ a)", "relative_intensity": 24, "raman_active": false, "kinetic_energy": "Li 90%"}, {"frequency_cm-1": 524, "symmetry": "B1u (∥ c)", "relative_intensity": 3, "raman_active": false, "kinetic_energy": "Li 90%"}, {"frequency_cm-1": 529, "symmetry": "B1g", "relative_intensity": null, "raman_active": true, "kinetic_energy": "Li 93%"}, {"frequency_cm-1": 533, "symmetry": "B3g", "relative_intensity": null, "raman_active": true, "kinetic_energy": "Li 95%"}, {"frequency_cm-1": 534, "symmetry": "Ag", "relative_intensity": null, "raman_active": true, "kinetic_energy": "Li 81%, N 17%"}, {"frequency_cm-1": 538, "symmetry": "B2u (∥ b)", "relative_intensity": 0, "raman_active": false, "kinetic_energy": "Li 93%"}, {"frequency_cm-1": 540, "symmetry": "B2g", "relative_intensity": null, "raman_active": true, "kinetic_energy": "Li 89%"}, {"frequency_cm-1": 599, "symmetry": "Ag", "relative_intensity": null, "raman_active": true, "kinetic_energy": "N 67%, Nb 18%", "motion": "stretches Nb–N antisymmetrically"}, {"frequency_cm-1": 604, "symmetry": "B3u (∥ a)", "relative_intensity": 100, "raman_active": false, "kinetic_energy": "N 72%, Nb 16%", "motion": "stretches Nb–N antisymmetrically"}, {"frequency_cm-1": 612, "symmetry": "B2u (∥ b)", "relative_intensity": 4, "raman_active": false, "kinetic_energy": "N 75%, Nb 17%", "motion": "stretches Nb–N antisymmetrically"}, {"frequency_cm-1": 642, "symmetry": "B3g", "relative_intensity": null, "raman_active": true, "kinetic_energy": "N 84%", "motion": "stretches Nb–N antisymmetrically"}, {"frequency_cm-1": 647, "symmetry": "B2g", "relative_intensity": null, "raman_active": true, "kinetic_energy": "N 81%, Nb 16%", "motion": "stretches Nb–N antisymmetrically"}, {"frequency_cm-1": 651, "symmetry": "B1g", "relative_intensity": null, "raman_active": true, "kinetic_energy": "N 81%", "motion": "stretches Nb–N antisymmetrically"}, {"frequency_cm-1": 660, "symmetry": "B1u (∥ c)", "relative_intensity": 89, "raman_active": false, "kinetic_energy": "N 85%", "motion": "stretches Nb–N antisymmetrically"}, {"frequency_cm-1": 665, "symmetry": "Au", "relative_intensity": null, "raman_active": false, "kinetic_energy": "N 83%, Nb 15%", "motion": "stretches Nb–N antisymmetrically"}, {"frequency_cm-1": 671, "symmetry": "Ag", "relative_intensity": null, "raman_active": true, "kinetic_energy": "N 80%", "motion": "stretches Nb–N antisymmetrically"}, {"frequency_cm-1": 675, "symmetry": "B3u (∥ a)", "relative_intensity": 4, "raman_active": false, "kinetic_energy": "N 82%", "motion": "stretches Nb–N antisymmetrically"}, {"frequency_cm-1": 678, "symmetry": "B2u (∥ b)", "relative_intensity": 66, "raman_active": false, "kinetic_energy": "N 82%", "motion": "stretches Nb–N antisymmetrically"}, {"frequency_cm-1": 721, "symmetry": "B1g", "relative_intensity": null, "raman_active": true, "kinetic_energy": "N 82%", "motion": "stretches Nb–N antisymmetrically"}, {"frequency_cm-1": 782, "symmetry": "Ag", "relative_intensity": null, "raman_active": true, "kinetic_energy": "N 99%", "motion": "stretches Nb–N symmetrically"}, {"frequency_cm-1": 784, "symmetry": "B2u (∥ b)", "relative_intensity": 0, "raman_active": false, "kinetic_energy": "N 98%", "motion": "stretches Nb–N symmetrically"}, {"frequency_cm-1": 797, "symmetry": "B3u (∥ a)", "relative_intensity": 2, "raman_active": false, "kinetic_energy": "N 96%", "motion": "stretches Nb–N symmetrically"}, {"frequency_cm-1": 802, "symmetry": "B1g", "relative_intensity": null, "raman_active": true, "kinetic_energy": "N 95%", "motion": "stretches Nb–N symmetrically"}]}, "ground_state": {"method": "r²SCAN", "program": "dft", "energy_above_hull_meV_per_atom": 0, "magnetic_order": "none"}, "notes_on_the_results": {"notes": ["The second strongest line, at 660 cm⁻¹, is 89% as strong as the strongest, so a small error could make them change places.", "The Born charges, as means over directions and each element's atoms, are 0.94 for Li, 2.48 for Sr, 2.89 for Nb and −2.67 for N. A line's dipole needn't follow from the mean Born charges, since their principal values run from 0.56 to 1.21 for Li, from 2.40 to 3.44 for Nb and from −4.45 to −1.88 for N."]}, "run_times": {"this_property": ["r²SCAN DFPT Γ-point phonons, permittivity and Born charges with their ground state (40 atoms, 36 k-points, further k-points of its own for the field's response): 3.6 min on 16 vCPUs (Intel Xeon)."]}}